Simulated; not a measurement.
{"formula": "CaVSi4O11", "space_group": "Pna2_1", "property": "magnetic ground state among collinear orders", "method": {"name": "r²SCAN+U (U = 1 eV on V)", "program": "dft", "known_error": "On oxides and halides with a U in our tests, it told rightly whether a magnet has a net moment or is an antiferromagnet in 158 of 184, missed measured ordered moments by 0.3 μB on average, and gave an order to 10 of 11 that really have none. Its competing phases and elements may have used one too. Put on one zero, their energies agreed within 0.13 meV per atom in nine of ten, but about one magnetic run in fifty ended in another state."}, "notes": ["The moments are spins alone, and a site's is that within a sphere whose radius is about 0.4 of its atom's shortest bond.", "A label such as O5 counts that element's sites, in the structure's order.", "A U can give moments to a compound with one d electron that really has none, as it does the metal SrVO₃, and VO₂, whose ions really pair."], "caution": "Some of these results are doubtful; see the notes after them.", "structure": {"cell": {"a": 9.527, "b": 12.162, "c": 8.983}, "sites": [["Ca", "4a", 0.2186, 0.0866, 0.0008], ["V", "4a", 0.0284, 0.0131, 0.302], ["Si", "4a", 0.0173, 0.7392, 0.6729], ["Si", "4a", 0.0247, 0.7417, 0.336], ["Si", "4a", 0.2322, 0.3366, 0.6748], ["Si", "4a", 0.2413, 0.3353, 0.3348], ["O", "4a", 0.041, 0.1381, 0.8423], ["O", "4a", 0.0583, 0.6924, 0.5049], ["O", "4a", 0.048, 0.1401, 0.1641], ["O", "4a", 0.0811, 0.3445, 0.7587], ["O", "4a", 0.093, 0.0492, 0.4567], ["O", "4a", 0.094, 0.3461, 0.2437], ["O", "4a", 0.1665, 0.736, 0.7597], ["O", "4a", 0.1757, 0.9499, 0.8307], ["O", "4a", 0.1783, 0.7392, 0.2581], ["O", "4a", 0.1876, 0.9527, 0.1805], ["O", "4a", 0.2025, 0.3019, 0.5042]], "relaxed_in": "r²SCAN+U (U = 1 eV on V)", "starting_structure": "a calculated one from the Materials Project"}, "values": {"magnetic_order": "antiferromagnetic", "kind_of_order_is_decided_in_this_method": false, "net_moment_μB_per_formula_unit": 0.0, "site_moments_μB": {"V": [0.71, -0.71], "O5": [0.12, -0.12]}, "list_of_orders": [{"order": "the ground state's order (spins opposed in all of the V–V pairs at 4.54 Å and all at 7.48 Å)", "energy_meV_per_magnetic_atom": -0.1}, {"order": "spins opposed in all of the V–V pairs at 4.54 Å and half at 7.48 Å", "energy_meV_per_magnetic_atom": -0.1}, {"order": "spins opposed in all of the V–V pairs at 4.54 Å and none at 7.48 Å", "energy_meV_per_magnetic_atom": -0.1}, {"order": "spins opposed in half of the V–V pairs at 4.54 Å and all at 7.48 Å", "energy_meV_per_magnetic_atom": -0.1}, {"order": "parallel spins", "energy_meV_per_magnetic_atom": 0}]}, "ground_state": {"method": "r²SCAN+U", "program": "dft", "energy_above_hull_meV_per_atom": 59}, "notes_on_the_results": {"notes": ["By their coarse meshes of k-points, the list's energies can be several meV off.", "The lowest orders that were compared lie within 1 meV per magnetic atom of each other, so in this method the crystal would order only below about 10 K, if at all, unless other pairs of spins couple more strongly.", "The magnetic order is undecided, since the lowest states are too close to rank with confidence. One of them has a net moment of 1.0 μB per formula unit, and the values are for another. Spins are opposed in all of the V–V pairs at 4.54 Å. The spins form alternating (011) layers, 3.4 to 3.8 Å apart.", "This is the lowest state found from ten collinear starts. The list's distances and energies, per V, are from rougher runs with fewer k-points, on the structure relaxed from parallel spins. With the full k-points, and relaxed only where that promised a gain, this state lies 0.1 meV per V below parallel spins. Relaxing this order promised next to no gain, so its structure is the one to which the parallel start relaxed. The gap depends on the order: in r²SCAN+U and on the same k-points, another state, with a net moment of 1.0 μB per formula unit, has a gap that is 0.07 eV narrower. The list leaves out further states, from −0.1 up.", "The electrons with a U may settle in several states, and this is the lowest that a search found in this cell."]}}